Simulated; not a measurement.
{"formula": "LaVO4", "space_group": "I4_1/amd", "property": "band gap's change with temperature", "method": {"name": "the non-adiabatic theory of Allen, Heine and Cardona, with r²SCAN's electrons and harmonic phonons from displaced atoms in a supercell", "program": "VASP 6.6.1, with our DFT code for the Born charges and the electronic permittivity; UPET 0.3.1 for the learned potentials; phonopy 4.13.0 to test the phonons; and our own scripts for the force constants, the longest polar waves and Fröhlich's estimate", "known_error": "In our tests on tetrahedral group IV, III–V and II–VI semiconductors, 12 slopes near 300 K were typically 12% off measurement, mostly too gentle, and 15 zero-point shifts 40% off (most against the values in Miglio et al., arXiv:2011.12765), mostly too large in size, but other crystals may err far more: in LiH the method missed nearly all of the gap's measured fall from 0 to 300 K."}, "notes": ["Each shift, and each change of the cell, is from the static crystal, whose atoms are at rest. A band edge's shift is positive upward in energy. The edges' wave vectors are the ground state's, and a real or warm crystal may order its valleys otherwise. Excitons, spin–orbit coupling and the phonons' anharmonicity are left out.", "The phonons were calculated in one supercell, of 48 atoms and with one wave vector for its electrons, and interpolated to a mesh of 12×12×12, with a correction for longer polar waves.", "A broadening of the levels by 20 meV leaves the polar phonons' part of the slope unsure by about 20%, and usually too steep.", "r²SCAN puts the empty f bands of La too low, so its conduction edge may have more f character than the real one, and shift differently.", "Fröhlich's binding, αħω, is what the field of the polar phonons alone would give a carrier at its band edge, and is only for comparison. Its mass is the square of the mean of √m over directions and over the edge's bands, a polar phonon's energy from the edge.", "A band edge's k is in the reciprocal vectors of the cell that is given.", "The remaining notes are on the crystal's structure and ground state.", "In our tests on thirteen oxides of pentavalent V, the gap in r²SCAN was from 13% narrower than the measured one to 30% wider, and more often wider."], "caution": "Some of these results are doubtful; see the notes after them.", "structure": {"origin_choice": 2, "cell": {"a": 7.468, "c": 6.542}, "sites": [["La", "4a", 0, 0.75, 0.125], ["V", "4b", 0, 0.25, 0.375], ["O", "16h", 0, 0.0731, 0.2087]], "relaxed_in": "r²SCAN", "starting_structure": "a calculated one from the Materials Project"}, "values": {"slope_at_300_K_meV_per_K": null, "zero_point_shift_meV": null, "shift_at_300_K_meV": null, "change_from_0_to_300_K_meV": null, "band_gap_at_300_K_in_r²SCAN_eV": null, "by_vibrations_at_a_fixed_lattice": {"slope_at_300_K_meV_per_K": -0.58, "zero_point_shift_meV": -434, "shift_at_300_K_meV": -533}, "valence_edge_at_a_fixed_lattice": {"at": "the zone-boundary point k = (0.5, 0, 0.5)", "slope_at_300_K_meV_per_K": 0.41, "zero_point_shift_meV": 241, "shift_at_300_K_meV": 316}, "conduction_edge_at_a_fixed_lattice": {"at": "Γ", "slope_at_300_K_meV_per_K": -0.17, "zero_point_shift_meV": -193, "shift_at_300_K_meV": -218}, "frohlich_coupling": {"hole": 4.3, "electron": 3.1}, "frohlich_binding_meV": {"hole": 248, "electron": 180}, "frohlich_mass_m_e": {"hole": 2.4, "electron": 1.3}, "mean_electronic_permittivity": 3.9, "mean_static_permittivity": 11.8, "mean_polar_phonon_meV": 58, "mean_phonon_meV": 46, "rms_displacement_along_one_axis_pm": {"O": {"0 K": 6.3, "300 K": 10.7}, "V": {"0 K": 3.9, "300 K": 7.8}, "La": {"0 K": 3.3, "300 K": 7.7}}}, "ground_state": {"method": "r²SCAN", "program": "our DFT code", "energy_above_hull_meV_per_atom": 0, "band_gap_eV": 3.45, "magnetic_order": "none"}, "notes_on_the_results": {"notes": ["The thermal expansion is left out, since in the learned potential PET-MAD, which relaxes the structure in place of DFT, some modes change so steeply with strain that the approximation fails by 300 K, as it does near a soft mode or in a very anharmonic crystal.", "Taken at face value it gives a mean linear coefficient of 0.3 × 10⁻⁶/K.", "Without the expansion there are no totals, and the values at a fixed lattice aren't those of a real crystal.", "Halving that mesh moves the shifts at 0 and 300 K by 17 and 8 meV, and the slope by 0.03 meV/K.", "Another valley lies close to the valence edge, and may shift differently.", "In VASP's runs for the vibrations, the gap between the wave vectors of the ground state's edges is 3.42 eV before any shift."]}, "run_times": {"this_property": ["Our DFT code, r²SCAN single point (12 atoms, 45 k-points): 3 s on 4 vCPUs (AMD EPYC).", "Our DFT code, r²SCAN DFPT permittivity and Born charges with their ground state (12 atoms, 45 k-points): 54 s on 4 vCPUs (AMD EPYC).", "The learned potential PET-MAD, relaxation, and quasi-harmonic phonons in supercells (12-atom unit cell): 97 s on 4 vCPUs (AMD EPYC).", "Our DFT code, r²SCAN single point with band energies, 2 runs (12 atoms, 45 k-points, bands at 10 k-points): 4 to 13 s each on 4 vCPUs (Intel Xeon)."]}}